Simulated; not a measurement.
{"formula": "Mg12PdCu6", "space_group": "Im-3", "property": "electric field gradients and quadrupole couplings", "method": {"name": "r²SCAN", "program": "dft", "known_error": "In our tests on 74 crystals, 83 quadrupole couplings of various elements lay typically 10% from the measured ones, and within 25% four times in five, though small ones can be far off."}, "notes": ["The gradients are for atoms at rest. Vzz is the tensor's principal value of largest size. A coupling is the size of eQVzz/h, for the isotope's tabulated quadrupole moment Q (Stone, IAEA, INDC(NDS)-0833, 2021)."], "caution": "Some of these results are doubtful; see the notes after them.", "structure": {"cell": {"a": 8.735}, "sites": [["Mg", "24g", 0, 0.1791, 0.2793], ["Pd", "2a", 0, 0, 0], ["Cu", "12e", 0.1362, 0, 0.5]], "relaxed_in": "r²SCAN", "starting_structure": "a calculated one from the Alexandria database"}, "values": {"sites": {"Mg": {"Vzz_1e21_V_per_m2": 1.19, "asymmetry": 0.61, "isotope": "25Mg", "quadrupole_coupling_size_MHz": 5.71, "highest_NQR_line_MHz": 1.61}, "Pd": {"Vzz_1e21_V_per_m2": 0.0}, "Cu": {"Vzz_1e21_V_per_m2": 1.59, "asymmetry": 0.54, "Vzz_axis": "along ⟨100⟩", "isotope": "63Cu", "quadrupole_coupling_size_MHz": 8.46, "highest_NQR_line_MHz": 4.43}}}, "ground_state": {"method": "r²SCAN", "program": "dft", "energy_above_hull_meV_per_atom": 91, "magnetic_order": "none"}, "notes_on_the_results": {"notes": ["At Cu, a coarser mesh of k-points changes the gradient by 5%.", "By Löwdin's projections, Cu's d orbitals hold 9.87 electrons, and dxy + dx²−y² − (dxz + dyz)/2 − dz² is 0.00, with z along the axis of Vzz. These counts move charge from anions to cations, so they compare only between sites with like neighbours, and to about 0.03 electron. A positive imbalance makes Vzz more positive, but uneven p orbitals, which aren't counted, often outweigh it.", "At Mg, a coarser mesh of k-points may change the gradient by up to a quarter, or by 0.04 × 10²¹ V/m² where it is small."]}, "run_times": {"this_property": ["r²SCAN single point with electric field gradients (19 atoms, 9×9×9 k-mesh): 19 s on 16 vCPUs (Intel Xeon).", "r²SCAN single point with electric field gradients (19 atoms, 256 k-points): 25 s on 4 vCPUs (Intel Xeon).", "r²SCAN single point (19 atoms, 256 k-points): 36 s on 4 vCPUs (Intel Xeon).", "Together these used 9.1 vCPU-minutes."]}}